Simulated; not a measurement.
{"formula": "SrCaRu2Si2", "space_group": "P4mm", "property": "Bader charges", "method": {"name": "r²SCAN, with Bader's analysis of the density", "program": "our DFT code", "known_error": "In our tests on over 100 crystals, our DFT code's and VASP's mean charges of an element differed by 0.01 e in the median, and by about 0.3 e at most, in perchlorates, where our DFT code's match a calculation with all the electrons."}, "notes": ["Sites are numbered by element in the order of the structure's list, and are given only where an element's atoms differ by 0.05 e or more.", "A Bader charge is not an oxidation state: in a salt it's usually smaller, and in an alloy it also counts how the atoms share the space.", "Our own script averages the atoms' charges, and gives any maximum of the density on a bond between two like atoms of a non-metal or metalloid to those atoms.", "Electrons between the atoms, as in an electride, count as an atom's unless the density has a maximum there."], "structure": {"cell": {"a": 4.273, "c": 7.052}, "sites": [["Sr", "1a", 0, 0, 0], ["Ca", "1b", 0.5, 0.5, 0.3704], ["Ru", "2c", 0.5, 0, 0.6669], ["Si", "1a", 0, 0, 0.5143], ["Si", "1b", 0.5, 0.5, 0.8237]], "relaxed_in": "r²SCAN", "starting_structure": "a calculated one from the Open Quantum Materials Database"}, "values": {"mean_charges_e": {"Sr": 1.3, "Ca": 1.32, "Ru": -1.05, "Si": -0.26}, "charges_of_unlike_sites_e": {"Si1": -0.22, "Si2": -0.3}, "mean_basin_volumes_Å3": {"Sr": 21.5, "Ca": 16.2, "Ru": 20.7, "Si": 24.9}}, "ground_state": {"method": "r²SCAN", "program": "our DFT code", "energy_above_hull_meV_per_atom": 8, "magnetic_order": "none"}, "run_times": {"this_property": ["Our DFT code, r²SCAN single point with Bader charges (6 atoms, 640 k-points): 23 s on 4 vCPUs (AMD EPYC)."]}}